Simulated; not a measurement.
{"formula": "Sr2Bi2O2Se3", "space_group": "C2/m", "property": "point defect", "of": {"defect": "N on O's site"}, "method": {"name": "r²SCAN supercell at one k-point, searched from several starting structures in PBEsol, corrected for its size, and set against HSE06's band edges", "program": "VASP 6.6.1, with our DFT code for the band edges and the permittivity, and pydefect 0.10.1 for the correction", "known_error": "Twenty-four acceptors' levels were 0.26 eV from measured ones on average, and mostly too deep, and localised holes were up to 0.8 eV too deep; formation energies were 0.5 eV off for Schottky and Frenkel pairs, nearly all in halides, and a like calculation of neutral oxygen vacancies was 0.8 eV off."}, "notes": ["Charges from +3 to −1 were calculated, in a supercell of 54 atoms whose images lie 10.2 Å apart. There, at one mean-value k-point, away from Γ, VASP relaxed 18 defect structures with PBEsol, and then, with r²SCAN, the best at each charge that the defect held. A relaxation stops, often at its first step in the second functional, once it is predicted to gain under 4 meV more in the first or 8 meV in the second, and that gain is counted. One that runs out of steps may have up to 50 meV left. The size correction (after Kumagai and Oba) uses a static permittivity of 12 to 83 by axis.", "N₂ and O₂ are taken as no richer than at 1000 K and 1 bar, and all else is at 0 K.", "Each charge's spin was chosen at a k-point that splits degenerate levels, and in PBEsol unless another came close there, so a higher one may be the true one. Only the nearest neighbours are listed, so longer bonds may be left out.", "The remaining notes are on the crystal's structure and ground state.", "Without spin–orbit coupling, the gap in r²SCAN of a compound of Pb, Bi or Po can be far wider than the real one, as it is in PbTe and Bi₂Te₃.", "With spin–orbit coupling a gap in r²SCAN is usually too narrow, so it needn't be nearer the real one than the gap without."], "caution": "Some of these results are doubtful; see the notes after them.", "structure": {"cell": {"a": 13.566, "b": 4.101, "c": 9.581, "beta": 123.17}, "sites": [["Sr", "4i", 0.1069, 0, 0.3977], ["Bi", "4i", 0.3086, 0, 0.8624], ["O", "4i", 0.3126, 0, 0.6479], ["Se", "2a", 0, 0, 0], ["Se", "4i", 0.3714, 0, 0.2858]], "relaxed_in": "r²SCAN", "starting_structure": "a measured one from the Crystallography Open Database"}, "values": {"host_band_gap_eV": 1.69, "stable_charges": [3, 0, -1], "transition_levels": [{"charges": "+3/0", "above_valence_band_eV": 0.01, "below_conduction_band_eV": 1.69}, {"charges": "0/-1", "above_valence_band_eV": 0.32, "below_conduction_band_eV": 1.37, "kind": "hole localised at the defect"}], "formation_energy_with_fermi_level_at_valence_band_top_eV": {"+3": 3.52, "+2": 3.84, "+1": 4.16, "0": 3.54, "-1": 3.86}, "formation_energy_with_fermi_level_in_mid_gap_eV": 3.01, "growth_for_these_energies": {"favours_the_defect": "most", "chemical_potentials_from_elements_at_0_K_eV": {"N": -1.03, "O": -2.5}, "in_equilibrium_with": ["elemental Bi", "N₂ gas at 1000 K and 1 bar", "solid SrSe from the Materials Project", "solid Sr₄Bi₆Se₁₃ from the Materials Project"]}, "unpaired_electrons": {"+3": 2, "0": 1, "-1": 0}, "capture_of_a_carrier": {"charge_before": 0, "captures": "electron", "zero_phonon_line_eV": 1.37, "relaxation_energy_eV": 0.52, "mean_phonon_energy_meV": 24, "huang_rhys_factor": 21.4, "classical_barrier_to_nonradiative_capture_eV": 0.34, "emission_peak_if_radiative_eV": 0.85, "emission_width_at_300_K_eV": 0.4}}, "ground_state": {"method": "r²SCAN", "program": "our DFT code", "energy_above_hull_meV_per_atom": 0, "magnetic_order": "none"}, "notes_on_the_results": {"notes": ["Aligned by the mean electrostatic potential, HSE06's valence-band top lies 0.18 eV below r²SCAN's, and its conduction-band bottom 0.03 eV above r²SCAN's, whose gap is 1.48 eV with the supercell's settings. These values leave out spin–orbit coupling, which narrows the ground state's gap by 0.45 eV. Unless it is said below, a deep level stays put while those edges move, so its depth changes by that edge's shift.", "The level (+3/0) takes more than one electron at once (negative U), and there the charge +2 lies 0.31 eV higher and +1 lies 0.63 eV higher. At the level (0/−1) the hole is localised on a single N (one with 1 Bi and 3 Sr neighbours). Its energy is taken from the orbital that it empties, in the distorted cell with that orbital filled, since r²SCAN would spread it out, and moves with the valence-band top from r²SCAN to HSE06.", "At a charge of −1, it has 1 Bi at 2.03 Å and 3 Sr at 2.46 Å, where O had 1 Bi at 2.08 Å and 3 Sr at 2.48 Å. At a charge of +3, with two unpaired electrons and 89% of the atoms' spin on one N and one O, it has 1 O at 1.28 Å, where O had 1 Bi at 2.08 Å and 3 Sr at 2.48 Å (of which 3 Sr are now 2.69 to 2.84 Å away and 1 Bi is now 2.68 Å away), and lies 0.3 Å off the site, and one O atom has moved 1.6 Å towards the defect's site. At a charge of 0 the defect has the localised hole. 64% of its orbital is on one N, with 9% on one Se nearby. The N's bond to Bi, of 2.03 Å, lengthens by 0.09 Å, and its 3 bonds to Sr, of 2.46 Å, lengthen by 0.08 Å.", "At a charge of +1 it or the atoms near it can rearrange, but the best such structure that was found misses being stable by 0.63 eV where it comes nearest: it has 1 O at 1.48 Å, 1 Bi at 2.24 Å and 2 Sr at 2.51 Å, where O had 1 Bi at 2.08 Å and 3 Sr at 2.48 Å (of which 1 Sr is now 2.67 Å away), and lies 0.6 Å off the site, and one O atom has moved 1.2 Å towards the defect's site.", "At a charge of 0 the defect can capture an electron from the conduction-band bottom, which frees 1.37 eV. The atoms then move, by 3.5 amu^½ Å in mass-weighted distance, and give 0.52 eV to phonons, so the emission peaks at 0.85 eV. Of that relaxation, 0.16 eV is the correction for the cell's size, mostly for the ions' polarisation beyond it. The motion and its forces are only those within the cell. By the forces that set off that motion, the phonons' mean energy is 24 meV, and so the Huang–Rhys factor is 21. That makes the band 0.27 eV wide at half its height in the cold, and 0.40 eV at 300 K. The two states' parabolas cross 0.34 eV up, which is the classical barrier to capture without light. Any error in HSE06's gap passes into these energies. Stiff modes rule the phonons' mean energy, so the Huang–Rhys factor is a lower bound. In our tests in GaN, this method's emission peaks were 0.15 to 0.9 eV too low.", "That near the valence-band top, and at so high a charge, (+3/0) may not lie in the gap at all, given the error of the correction for the cell's size.", "The remaining notes are on the crystal's structure and ground state.", "The crystal's relaxation began in space group P2_1/c with 18 atoms in the primitive cell, and ended within 0.03 Å of the higher symmetry of space group C2/m."]}, "run_times": {"this_property": ["Our DFT code, r²SCAN single point (9 atoms, 48 k-points): 8 s on 4 vCPUs (AMD EPYC).", "Our DFT code, HSE06 single point with band energies (9 atoms, 81 k-points, bands at 5 k-points): 2.6 min on 16 vCPUs (AMD EPYC).", "Our DFT code, r²SCAN single point with band energies (9 atoms, 108 k-points, bands at 4 k-points): 24 s on 4 vCPUs (AMD EPYC).", "Our DFT code, r²SCAN DFPT Γ-point phonons, permittivity and Born charges with their ground state (9 atoms, 81 k-points, 375-point k-mesh for the density and further k-points of its own for the field's response): 1.9 min on 16 vCPUs (AMD EPYC).", "pydefect, finite-size charge corrections, 23 runs: 2 to 4 s each on 4 vCPUs (AMD EPYC), summing to 69 s.", "Its runs, timed or not, include those on the perfect crystal, and any on an element, but not those behind its hull of competing phases."]}}